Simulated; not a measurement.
{"formula": "La4Mg3Co", "space_group": "P4/mmm", "property": "optical response and colour of a metal", "method": {"name": "r²SCAN", "program": "dft", "known_error": "In our tests on 21 metals, its reflectance near 633 nm missed the measured one by 4 percentage points in the median, but by 19 to 28 in copper, TiN and AuAl₂, and in an earlier test by 38 in VN."}, "notes": ["The spectrum is that of independent particles, without local fields or spin–orbit coupling. The free electrons' damping isn't calculated, but taken as 0.1 eV. The transitions between bands are smeared by 0.1 eV, and their lifetimes, which would smooth peaks and dips, are left out.", "A reflectance is a flat surface's at normal incidence, and the colour is that of its mirror reflection in daylight. They and ε are means over polarisations. The film is free-standing and has that mean ε, and the sunlight is AM1.5G. The sphere is far smaller than the wavelength, and a value for a range is a mean over photon energy.", "These are the figures of the magnetic order that is given, and can change much with that order. The plasma energy and colour can be far off if the moments are false. r²SCAN misplaces the f levels of La, so the transitions from or to them are unreliable.", "The lowest plasmon is taken as the first energy at which ε₁ rises through zero with an ε₂ under 2, or under 5 if that zero is sharp. The strongest peak of energy loss can lie far higher. Over 8 eV ε₁ often grazes zero, so the plasmon can be many eV wide, and another zero could have counted. Its energy hasn't been tested against measurement.", "The remaining notes are on the crystal's structure and ground state.", "r²SCAN puts the magnetic metals Cr, Fe and Co too low in energy beside many of their compounds, so one that has been made can seem unstable, most of all where that element is among its competing phases.", "r²SCAN can give a metal moments that are too large, or that the real one lacks, and can choose the wrong order."], "caution": "The crystal's structure or ground state is in some doubt; see the notes after the results.", "values": {"unscreened_plasma_energy_of_free_electrons_eV": 3.0, "least_unscreened_plasma_energy_over_polarisations_eV": 2.28, "polarisation_of_plasmon_and_onset": "across c", "lowest_plasmon_eV": 10.82, "interband_onset_eV": null, "reflectance_percent": {"450 nm": 57, "550 nm": 56, "633 nm": 58, "650 nm": 58}, "permittivity_at_633_nm": {"ε1": -4.3, "ε2": 19}, "interband_ε2": {"0.5 eV": 66, "0.75 eV": 40, "1 eV": 34, "1.25 eV": 27, "1.5 eV": 23, "2 eV": 19, "3 eV": 9.8, "5 eV": 4.2}, "plasmonic_quality_−ε1/ε2_at_633_nm": 0.22, "colour_CIELAB": {"L*": 80, "a*": 0, "b*": 0, "C*": 0}, "sunlight_absorbed_by_an_opaque_piece_percent": 40, "daylight_through_a_10_nm_film_percent": 25, "width_of_hyperbolic_range_eV": 0.0, "absorption_of_a_small_sphere_in_water_um2_per_um3": {"400 to 700 nm": 19, "700 to 1350 nm": 5.6}, "mean_interband_ε2_from_800_to_2500_nm": 36}, "structure": {"cell": {"a": 3.754, "c": 16.697}, "sites": [["La", "2g", 0, 0, 0.1314], ["La", "2g", 0, 0, 0.4001], ["Mg", "1c", 0.5, 0.5, 0], ["Mg", "2h", 0.5, 0.5, 0.2621], ["Co", "1d", 0.5, 0.5, 0.5]], "relaxed_in": "r²SCAN", "starting_structure": "a guess, made by putting other elements into a known structure and scaling its cell"}, "ground_state": {"method": "r²SCAN", "program": "dft", "energy_above_hull_meV_per_atom": 41, "magnetic_order": "ferromagnetic", "kind_of_order_is_decided_in_this_method": false}, "notes_on_the_results": {"notes": ["The free electrons' plasma energy is 3.00 eV (3.3 across c and 2.3 along c). The plasmon is given for light polarised across c, where the crystal conducts best. With the transitions between bands, the lowest plasmon lies at 10.82 eV, where that polarisation's ε₁ rises through zero and ε₂, with the free electrons' part, is 0.30.", "For light polarised across c, the ε₂ of the transitions between bands is already over 1 at 0.3 eV, the lowest energy that is looked at, so no onset is given. A clear window, in which it stays under 1 just above the plasmon, is looked for only where the plasmon lies under 5 eV.", "At 633 nm, depending on the polarisation, it reflects 57% across c and 61% along c, a contrast of 4 points.", "The absorption of a small sphere of it in water has no strong, clear peak between 0.5 and 5 eV, but rises to 108 μm² per μm³ by 5 eV. The sphere's plasmon needs ε₁ near −3.5 and a small ε₂.", "The remaining notes are on the crystal's structure and ground state.", "The magnetic order is undecided, since the lowest states are too close to rank with confidence."]}, "run_times": {"this_property": ["r²SCAN single point with independent-particle optics (8 atoms, 392 k-points, 165 bands, k·p interpolation between the k-points, spin-polarised): 4.2 min on 4 vCPUs (AMD EPYC)."]}}